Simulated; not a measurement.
{"formula": "MnTaTe4", "space_group": "C2/m", "property": "Bader charges", "method": {"name": "r²SCAN+rVV10, with Bader's analysis of the density", "program": "our DFT code", "known_error": "In our tests on over 100 crystals, our DFT code's and VASP's mean charges of an element differed by 0.01 e in the median, and by about 0.3 e at most, in perchlorates, where our DFT code's match a calculation with all the electrons."}, "notes": ["A Bader charge is not an oxidation state: in a salt it's usually smaller, and in an alloy it also counts how the atoms share the space.", "Our own script averages the atoms' charges, and gives any maximum of the density on a bond between two like atoms of a non-metal or metalloid to those atoms.", "Electrons between the atoms, as in an electride, count as an atom's unless the density has a maximum there.", "The values leave out spin–orbit coupling.", "The remaining notes are on the crystal's structure and ground state.", "r²SCAN+rVV10 can give a metal moments that are too large, or that the real one lacks, and can choose the wrong order."], "values": {"mean_charges_e": {"Mn": 0.9, "Ta": 1.42, "Te": -0.58}, "mean_basin_volumes_Å3": {"Mn": 12.6, "Ta": 15.7, "Te": 34.6}}, "structure": {"cell": {"a": 14.588, "b": 3.801, "c": 6.765, "beta": 117.16}, "sites": [["Mn", "2a", 0, 0, 0], ["Ta", "2d", 0, 0.5, 0.5], ["Te", "4i", 0.1292, 0, 0.7969], ["Te", "4i", 0.3735, 0, 0.7071]], "relaxed_in": "r²SCAN+rVV10", "starting_structure": "a calculated one from the Alexandria database"}, "ground_state": {"method": "r²SCAN+rVV10", "program": "our DFT code", "energy_above_hull_meV_per_atom": 40, "magnetic_order": "ferromagnetic"}, "run_times": {"this_property": ["Our DFT code, r²SCAN+rVV10 single point with Bader charges (6 atoms, 512 k-points, spin-polarised): 45 s on 16 vCPUs (Intel Xeon)."]}}